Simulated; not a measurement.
{"formula": "PtGeSe4", "space_group": "C2/m", "property": "Seebeck coefficient against doping and temperature", "of": {"carriers": "holes"}, "method": {"name": "Boltzmann equation at a constant relaxation time, on r²SCAN's bands with spin–orbit coupling and without rVV10", "program": "The DFT code and BoltzTraP2 26.3.1", "known_error": "In our tests on 18 doped crystals with gaps under 1 eV in r²SCAN, it missed 76 measured coefficients by 24 μV/K in the median, and nine in ten by under 100."}, "notes": ["BoltzTraP2 interpolated the bands from 608 k-points that symmetry leaves distinct, and misses further points near the edges by about 2 meV.", "Each mass is that of one parabolic band with as many holes and the same conductivity or Seebeck coefficient. Those are of the holes alone, and count the undoped crystal's own among them.", "The values without an axis are for grains of all orientations side by side. In so low a symmetry the axes are the conductivity's principal ones, which are found anew at each doping and temperature.", "While one sign of carrier conducts, the coefficient depends on how the relaxation time changes with energy, and not on its length. The second set of values has scattering in proportion to the density of states, which in doped crystals missed measurements by more, nearly always falling short, and sometimes had the wrong sign.", "The highest power factor is sought among the dopings of 10¹⁷ to 10²¹ per cm³ that give the coefficient the carriers' own sign, and leave the Fermi level within 0.5 eV of the gap.", "Doping only moves the Fermi level in the static crystal's bands, which is crude at 10²¹ per cm³. Phonon drag and polarons are left out, and whether the crystal can be so doped or so heated isn't calculated."], "caution": "Some of these results are doubtful; see the notes after them.", "structure": {"cell": {"a": 11.786, "b": 3.66, "c": 6.29, "beta": 100.46}, "sites": [["Pt", "2a", 0, 0, 0], ["Ge", "2d", 0, 0.5, 0.5], ["Se", "4i", 0.124, 0, 0.368], ["Se", "4i", 0.382, 0, 0.1223]], "relaxed_in": "r²SCAN+rVV10", "starting_structure": "a calculated one from the Alexandria database"}, "values": {"net_doping_per_cm3": [1e+18, 1e+19, 1e+20, 1e+21], "seebeck_coefficient_microvolt_per_K": {"300 K": [461, 266, 97, 29], "600 K": [515, 353, 170, 58], "900 K": [145, 339, 225, 91]}, "seebeck_coefficient_with_scattering_by_density_of_states_microvolt_per_K": {"300 K": [419, 226, 66, -5], "600 K": [492, 303, 117, -6], "900 K": [367, 332, 158, 7]}, "seebeck_coefficient_by_axis_microvolt_per_K": {"best conducting": {"300 K": [453, 257, 87, 12], "600 K": [517, 335, 149, 25], "900 K": [295, 349, 194, 48]}, "second": {"300 K": [477, 282, 112, 44], "600 K": [506, 375, 190, 86], "900 K": [-48, 331, 294, 126]}, "third": {"300 K": [516, 318, 136, 36], "600 K": [516, 423, 235, 73], "900 K": [18, 320, 248, 109]}}, "conductivity_over_relaxation_time_1e18_per_ohm_m_s": {"300 K": [0.06, 0.59, 5.2, 35], "600 K": [0.055, 0.52, 4.8, 32], "900 K": [0.27, 0.53, 4.2, 29]}, "conductivity_over_relaxation_time_by_axis_1e18_per_ohm_m_s": {"best conducting": {"300 K": [0.14, 1.4, 11, 43], "600 K": [0.11, 1.1, 9.4, 40], "900 K": [0.42, 0.96, 7.5, 35]}, "second": {"300 K": [0.026, 0.26, 2.7, 37], "600 K": [0.029, 0.27, 2.7, 34], "900 K": [0.21, 0.32, 2.6, 31]}, "third": {"300 K": [0.014, 0.15, 1.9, 24], "600 K": [0.022, 0.2, 2.3, 23], "900 K": [0.19, 0.32, 2.5, 21]}}, "undoped_seebeck_coefficient_microvolt_per_K": {"600 K": 116, "900 K": 89}, "undoped_seebeck_coefficient_with_scattering_by_density_of_states_microvolt_per_K": {"600 K": 526, "900 K": 363}, "undoped_seebeck_coefficient_by_axis_microvolt_per_K": {"best conducting": {"600 K": 393, "900 K": 265}, "second": {"600 K": -129, "900 K": -119}, "third": {"600 K": -295, "900 K": -48}}, "undoped_conductivity_over_relaxation_time_1e18_per_ohm_m_s": {"600 K": 0.016, "900 K": 0.26}, "undoped_conductivity_over_relaxation_time_by_axis_1e18_per_ohm_m_s": {"best conducting": {"600 K": 0.027, "900 K": 0.39}, "second": {"600 K": 0.011, "900 K": 0.21}, "third": {"600 K": 0.011, "900 K": 0.18}}, "undoped_carriers_of_each_sign_per_cm3": {"600 K": 2e+17, "900 K": 3.7e+18}, "fermi_level_below_the_valence_band_top_eV": {"300 K": [-0.08, -0.02, 0.08, 0.35], "600 K": [-0.21, -0.09, 0.06, 0.33], "900 K": [-0.26, -0.18, 0.01, 0.3]}, "conductivity_mass_in_electron_masses": {"300 K": [0.47, 0.48, 0.54, 0.81], "600 K": [0.54, 0.55, 0.59, 0.88], "900 K": [0.63, 0.63, 0.67, 0.97]}, "seebeck_mass_in_electron_masses": {"300 K": [0.78, 0.77, 0.75, 0.95], "600 K": [0.78, 0.78, 0.79, 0.98], "900 K": [0.84, 0.84, 0.86, 1.1]}, "highest_power_factor_over_relaxation_time_1e10_W_per_m_K2_s": {"300 K": 5.5, "600 K": 14, "900 K": 26}, "doping_at_that_power_factor_per_cm3": {"300 K": 4e+19, "600 K": 2e+20, "900 K": 4e+20}, "seebeck_coefficient_at_that_power_factor_microvolt_per_K": {"300 K": 154, "600 K": 129, "900 K": 134}, "gap_of_these_bands_eV": 0.68}, "ground_state": {"method": "r²SCAN+rVV10", "program": "dft", "energy_above_hull_meV_per_atom": 0, "magnetic_order": "none"}, "notes_on_the_results": {"notes": ["The undoped crystal's own electrons and holes change the coefficient by 10 μV/K or more up to 10¹⁸ per cm³ at 600 K and up to 10¹⁹ at 900 K, and the second set's often at heavier doping and lower temperature too. Those values hang on the gap, and on giving electrons and holes the same relaxation time. r²SCAN usually makes a gap too narrow. HSE06 gives these bands a gap of 0.94 eV.", "The bands have a gap of 0.68 eV, against a gap of 0.73 eV without spin–orbit coupling.", "Within 0.3 eV of their top, the valence bands have maxima at Γ (one valley) and at the zone-boundary point k = (1, 0, 0) (one valley, 0.20 eV lower). Here k is in the reciprocal axes of the conventional cell. Valleys with a barrier of under 15 meV between them count as one.", "The undoped values hang on the gap, and the coefficient above all on the assumption that electrons and holes have the same relaxation time. At 300 K the gap is too wide for the sums to give them.", "The remaining notes are on the crystal's structure and ground state.", "At its size, the gap in r²SCAN+rVV10 is typically 20 to 40% too narrow, by our tests, and can be under half the real one."]}, "run_times": {"this_property": ["r²SCAN single point, 2 runs (6 atoms): 10 s (80 k-points) and 20 s (288 k-points) on 4 vCPUs (Intel Xeon).", "r²SCAN single point with band energies (6 atoms, 200 k-points, bands at 282 k-points): 8 s on 16 vCPUs (AMD EPYC).", "r²SCAN single point with band energies, 2 runs (6 atoms, 200 k-points): 13 s (bands at 15 k-points) and 17 s (bands at 50 k-points) on 4 vCPUs (Intel Xeon).", "r²SCAN+SOC single point with band energies, 3 runs (6 atoms, 128 k-points): from 12 s (bands at 82 k-points) to 28 s (bands at 303 k-points) on 16 vCPUs (AMD EPYC), summing to 66 s.", "BoltzTraP2, band interpolation and Boltzmann transport (6 atoms, 7 bands, 608 irreducible k-points): 10 s on 4 vCPUs (Intel Xeon).", "BoltzTraP2, band interpolation and search for valleys (6 atoms, 7 bands, 608 irreducible k-points): 6 s on 4 vCPUs (Intel Xeon).", "Together these used 25 vCPU-minutes."]}}